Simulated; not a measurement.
{"formula": "CaLaAl2Si2", "space_group": "P-3m1", "property": "orbital make-up of the electronic states", "method": {"name": "r²SCAN, with Löwdin's projections of the states", "program": "our DFT code", "known_error": "In our tests on 61 crystals, our DFT code and VASP agreed within 0.05 eV on a centre and 1 point on a share nine times in ten, but another choice of orbitals often changes a share by 10 to 60% of itself, and typically moves a centre by 0.1 eV, or by 0.3 for an early metal's d and 0.7 for a metal's p."}, "notes": ["Our DFT code projects the states on free atoms' orbitals, made orthogonal by Löwdin's method, and our own script averages over energy, so counts and shares are approximate.", "A shell's centre is the mean energy of the middle 80% of its filled states, over all its element's atoms, and its marks are the means around their 10% and 90% points. Its count includes its share of the bonds, so a formally empty shell has one too.", "Energies are from the Fermi level, and states are counted down to −12 eV, or −17 for La 5d, Al 3p and Si 3p. A shell may have gaps between its marks, so its centre is a mean and needn't be a level. Weight in a distant band can pull a mark far out, and the centre too.", "Densities of states are of both spins, and are converged to about 5%, except beside narrow peaks and in dips. Those at the Fermi level are averaged over about 0.1 eV, so beside a steep edge they take in its tail.", "The rest of the states lies in shells that aren't named, such as most elements' outer s, or in no orbital, as between the atoms. Most metals' empty p shells aren't projected on, so their neighbours' counts and shares take in part of that weight.", "The empty d shell of Ca is projected on for the shares, and not for the counts.", "The d shells of Ca and La are wide enough to take in part of the neighbours' states, so their weight in the filled states and at the Fermi level can be too high.", "The f shell of La is empty in the free atom, so its count is mixed in from other states, and its weight in the filled states and at the Fermi level depends much on the projection."], "values": {"filled_shells": {"La 5d": {"electrons_per_atom": 2.2, "centre_eV": -2.1, "lower_mark_eV": -6.8, "upper_mark_eV": -0.3}, "La 4f": {"electrons_per_atom": 0.1, "centre_eV": -1.83, "lower_mark_eV": -5.3, "upper_mark_eV": -0.2}, "Al 3p": {"electrons_per_atom": 2.3, "centre_eV": -3.4, "lower_mark_eV": -8.7, "upper_mark_eV": -0.6}, "Si 3p": {"electrons_per_atom": 3.3, "centre_eV": -3.14, "lower_mark_eV": -5.9, "upper_mark_eV": -1.6}}, "states_at_the_fermi_level_per_eV_per_atom": 0.42, "mean_states_per_eV_per_atom_in_ranges_from_the_fermi_level": {"−1.5 to 0 eV": 0.33, "−0.3 to 0 eV": 0.39, "0 to 0.3 eV": 0.42, "0 to 1.5 eV": 0.52}, "shares_at_the_fermi_level_percent": {"La 5d": 31, "Ca 3d": 22, "Al 3p": 20, "Si 3p": 12, "La 4f": 4, "the rest": 12}, "states_at_the_fermi_level_per_eV_per_atom_of_its_element": {"Ca 3d": 0.56, "La 5d": 0.77, "La 4f": 0.096, "Al 3p": 0.25, "Si 3p": 0.15}}, "structure": {"cell": {"a": 4.2, "c": 8.94}, "sites": [["Ca", "1a", 0, 0, 0], ["La", "1b", 0, 0, 0.5], ["Al", "2d", "1/3", "2/3", 0.2503], ["Si", "2d", "1/3", "2/3", 0.7621]], "relaxed_in": "r²SCAN", "starting_structure": "a calculated one from the Alexandria database"}, "ground_state": {"method": "r²SCAN", "program": "our DFT code", "energy_above_hull_meV_per_atom": 34, "magnetic_order": "none"}, "notes_on_the_results": {"notes": ["Within 1.5 eV of the Fermi level the density of states, per eV and atom and averaged over about 0.1 eV, is highest (0.80) at the upper end of that range. Within 1.5 eV of the Fermi level it is lowest (0.17) at the lower end of that range."]}, "run_times": {"this_property": ["Our DFT code, r²SCAN single point with density of states, 2 runs (6 atoms, 400 k-points, 2,592-point k-mesh for the density of states): 8 to 11 s each on 16 vCPUs (AMD EPYC).", "Of these, the runs added for the analysis of the shells (methods run: r²SCAN) used 2.9 vCPU-minutes.", "Of these, the runs added for the analysis of the Fermi level (methods run: r²SCAN) used 2.1 vCPU-minutes.", "A calculation may also rest on runs that weren't added for it."]}}